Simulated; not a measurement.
{"formula": "BeAl2O4", "space_group": "Pnma", "property": "relaxed structure and ground state", "method": {"name": "r²SCAN", "program": "ABINIT 10.8.3", "in_general": "The crystal is relaxed with density functional theory in ABINIT, a plane-wave PAW code, using r²SCAN, a meta-GGA functional, with spin. DFT starts from a learned potential's guess (PET-MAD or PET-OMat) where that lies near the starting structure, and from the starting structure too where the guess goes far. A few collinear magnetic orders are tried wherever a moment survives, and the relaxation keeps the starting symmetry unless such an order lowers it. All this is at 0 K, for perfectly ordered crystals, without zero-point energy, spin–orbit coupling, a Hubbard U or long-range dispersion forces. ABINIT's PAW files are the JTH set, which was made with PBE.", "caveats": ["With this program's PAW files, the formation energies of some oxides, nitrides and fluorides lay 0.04 to 0.07 eV per atom from another program's in tests."]}, "structure": {"cell": {"a": 9.409, "b": 5.477, "c": 4.425}, "sites": [["Be", "4c", 0.0925, 0.25, 0.4329], ["Al", "4a", 0, 0, 0], ["Al", "4c", 0.2727, 0.25, 0.9945], ["O", "4c", 0.0903, 0.25, 0.7868], ["O", "4c", 0.4333, 0.25, 0.2411], ["O", "8d", 0.1632, 0.0157, 0.2568]], "relaxed_in": "r²SCAN", "starting_structure": "a measured one from the Crystallography Open Database", "before_relaxation": {"space_group": "Pnma", "cell": {"a": 9.396, "b": 5.471, "c": 4.424}, "sites": [["Be", "4c", 0.0929, 0.25, 0.4333], ["Al", "4a", 0, 0, 0], ["Al", "4c", 0.2731, 0.25, 0.9949], ["O", "4c", 0.0901, 0.25, 0.7874], ["O", "4c", 0.433, 0.25, 0.2422], ["O", "8d", 0.1631, 0.0154, 0.2568]]}}, "values": {"volume_Å3_per_atom": 8.14, "density_g_per_cm3": 3.7, "formation_energy_eV_per_atom": -3.217, "band_gap_eV": 7.31, "least_direct_gap_eV": 7.31, "magnetic_order": "none"}, "measured": ["Measured at 298 K: a = 9.396 Å, b = 5.471 Å and c = 4.424 Å (Hazen and Finger, Physics and Chemistry of Minerals, 1987; COD 9005861). The relaxed volume is 0.3% larger. In the measured cell, the relaxed fractional coordinates put every atom within 0.01 Å of its measured place."], "notes_on_the_results": {"notes": ["Relaxed BeAl₂O₄: space group Pnma, 28 atoms in the primitive cell, 8.14 Å³ per atom, 3.70 g/cm³", "Neighbours: Be has 4 O (1 at 1.57, 2 at 1.64 and 1 at 1.68 Å) [BeO₄ tetrahedron, angles 98 to 119°]. Al1 has 6 O (2 at 1.87, 2 at 1.89 and 2 at 1.91 Å) [AlO₆ octahedron, angles 83 to 97°]. Al2 has 6 O at 1.86 to 2.01 Å [AlO₆ octahedron, angles 79 to 100°]. O1 has 1 Be at 1.57 Å and 3 Al (2 at 1.87 and 1 at 1.95 Å). O2 has 1 Be at 1.68 Å and 3 Al (1 at 1.86 and 2 at 1.89 Å). O3 has 1 Be at 1.64 Å and 3 Al (1 at 1.89, 1 at 1.91 and 1 at 2.01 Å). The shortest Be–Al distance is 2.51 Å, Al–Al 2.74 Å and Be–Be 3.30 Å.", "Formation energy: −3.217 eV per atom, from hcp Be (space group P6_3/mmc), fcc Al (space group Fm-3m) and O₂ molecules.", "Magnetism: no moments survive from a start with parallel spins.", "Band gap (r²SCAN): 7.31 eV, direct, at Γ."]}, "run_times": {"this_calculation": ["ABINIT, r²SCAN single point, 2 runs (28 atoms): 4.6 min (24 k-points, spin-polarised, light settings) and 5.3 min (80 k-points) on 16 vCPUs (Intel Xeon).", "The learned potential PET-OMat, finite-difference Hessian to precondition DFT's relaxation (28 atoms): 14 s on 4 vCPUs (AMD EPYC).", "ABINIT, r²SCAN relaxation (28 atoms, 24 k-points, 2 steps): 4.0 min on 16 vCPUs (Intel Xeon).", "ABINIT, r²SCAN single point with band energies (28 atoms, 48 k-points, bands at 90 k-points): 6.8 min on 16 vCPUs (Intel Xeon).", "Together these used 5.5 vCPU-hours."]}}